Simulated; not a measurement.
{"formula": "NbMo6Cr", "space_group": "Amm2", "property": "relaxed structure and formation energy", "method": {"name": "r²SCAN", "program": "dft", "known_error": "On magnetic metals in our tests, it missed measured formation enthalpies by 0.08 eV per atom and volumes by 2% on average. Its competing phases and elements may have used any of our builds. Put on one zero, their energies agreed within 0.13 meV per atom in nine of ten, but about one magnetic run in fifty ended in another state."}, "notes": ["A learned potential took the relaxation's first steps, and DFT finished it. No distortion of lower symmetry was looked for, except any that an order of spins or orbitals brings, so the crystal may be unstable against one.", "The hull is built from a list of measured and predicted phases of these elements, in the same method. Most of those were relaxed by a learned potential and then loosely by DFT, which in a few left the potential's cell as it was.", "In our tests the cohesive energies of 22 transition metals missed by 0.4 eV per atom on average, and a compound carries its elements' errors in proportion.", "The states at the Fermi level are averaged over about 0.1 eV.", "A label such as Mo1 counts that element's sites, in the structure's order.", "The formation energy is relative to bcc Nb, bcc Mo and antiferromagnetic bcc Cr.", "Our list of phases has no other structure of this formula, so none was compared.", "r²SCAN puts the magnetic metals Cr, Fe and Co too low in energy beside many of their compounds, so one that has been made can seem unstable, most of all where that element is among its competing phases. In our tests, the formation energies of CoSb, Co₂P, Zr₂Co, HfCo₂, FeGe, FeSi and Cr₃Si lay about 0.1 to 0.2 eV per atom above measured ones, but those of Pt's alloys with Cr or Fe (CrPt₃, FePt, FePt₃ and Fe₃Pt) lay about as far below.", "r²SCAN can give a metal moments that are too large, or that the real one lacks, and can choose the wrong order."], "values": {"formation_energy_eV_per_atom": 0.027, "energy_above_hull_meV_per_atom": 74, "cohesive_energy_eV_per_atom": 5.44, "band_gap_eV": 0.0, "states_at_fermi_level_per_eV_per_atom": 0.44, "unenhanced_sommerfeld_coefficient_mJ_per_K2_per_mol_of_atoms": 1.03, "density_g_per_cm3": 9.67, "volume_Å3_per_atom": 15.47, "magnetic_order": "ferromagnetic", "kind_of_order_is_decided_in_this_method": true, "net_moment_μB_per_formula_unit": 0.69, "dimensions_of_bonding": 3, "is_polar": true, "nearest_neighbours_Å": {"Mo–Mo": 2.69, "Mo–Cr": 2.7, "Nb–Mo": 2.7}, "neighbours": {"Nb": "12 Mo (6 at 2.70 to 2.74 and 6 at 3.11 to 3.17 Å) and 2 Cr at 2.72 Å", "Mo1": "10 Mo (6 at 2.69 to 2.75 and 4 at 3.14 Å), 2 Cr at 2.70 Å and 2 Nb at 3.11 and 3.17 Å", "Mo2": "10 Mo (4 at 2.71, 2 at 2.73 and 4 at 3.15 Å), 2 Nb at 2.74 Å and 2 Cr at 3.10 and 3.18 Å", "Mo3": "10 Mo (6 at 2.69 to 2.75 and 4 at 3.14 to 3.15 Å), 2 Nb at 2.70 and 2.74 Å and 2 Cr at 3.12 Å", "Mo4": "10 Mo (6 at 2.71 to 2.73 and 4 at 3.14 Å), 2 Cr at 2.71 and 2.73 Å and 2 Nb at 3.14 Å", "Cr": "12 Mo (6 at 2.70 to 2.73 and 6 at 3.10 to 3.18 Å) and 2 Nb at 2.72 Å"}, "lowest_mixture_of_other_formulas": [{"formula": "NbMo7", "space_group": "P4/mmm", "share_of_atoms": 0.75, "formation_energy_eV_per_atom": -0.048, "structure_is_from": "OQMD"}, {"formula": "NbMo3", "space_group": "Fm-3m", "share_of_atoms": 0.125, "formation_energy_eV_per_atom": -0.089, "structure_is_from": "OQMD"}, {"formula": "Cr", "share_of_atoms": 0.125}], "energy_above_that_mixture_meV_per_atom": 74}, "structure": {"cell": {"a": 4.436, "b": 8.883, "c": 6.281}, "sites": [["Nb", "2a", 0, 0, 0], ["Mo", "2a", 0, 0, 0.4955], ["Mo", "2b", 0.5, 0, 0.7437], ["Mo", "4d", 0, 0.2476, 0.2483], ["Mo", "4e", 0.5, 0.2496, 0.497], ["Cr", "2b", 0.5, 0, 0.2496]], "relaxed_in": "r²SCAN", "before_relaxation": {"source": "a calculated one from the Alexandria database", "space_group": "Amm2", "cell": {"a": 4.451, "b": 8.924, "c": 6.302}, "sites": [["Nb", "2a", 0, 0, 0], ["Mo", "2a", 0, 0, 0.4928], ["Mo", "2b", 0.5, 0, 0.743], ["Mo", "4d", 0, 0.2486, 0.2465], ["Mo", "4e", 0.5, 0.2492, 0.4953], ["Cr", "2b", 0.5, 0, 0.2482]]}}, "run_times": {"relaxation_and_ground_state": ["The learned potential PET-OMat, first guess at the structure, which DFT may not use (8 atoms): 9 s on 4 vCPUs (Intel Xeon).", "r²SCAN single point, 5 runs (8 atoms): from 14 s (240 k-points, light settings) to 23 s (256 k-points, spin-polarised, light settings) on 4 vCPUs, summing to 1.7 min.", "r²SCAN single point, 13 runs (spin-polarised): from 12 s (16 atoms, 108 k-points, light settings) to 2.4 min (32 atoms, 192 k-points) on 16 vCPUs (AMD EPYC), summing to 8.5 min.", "r²SCAN relaxation, 8 runs (spin-polarised): from 16 s (8 atoms, 288 k-points, 6 steps) to 5.4 min (32 atoms, 192 k-points, 5 steps) on 16 vCPUs, summing to 14 min.", "r²SCAN single point, 3 runs (16 atoms, spin-polarised): from 44 s (144 k-points, light settings) to 4.1 min (360 k-points) on 16 vCPUs (AMD EPYC), summing to 8.4 min.", "r²SCAN single point (8 atoms, 216 k-points, spin-polarised, light settings): 54 s on 4 vCPUs (AMD EPYC).", "r²SCAN single point (32 atoms, 243 k-points, spin-polarised): 20 min on 32 vCPUs (Intel Xeon).", "r²SCAN relaxation (16 atoms, 144 k-points, spin-polarised, 6 steps): 8.8 min on 16 vCPUs (AMD EPYC).", "r²SCAN relaxation, 3 runs (spin-polarised, 6 steps): from 9.4 min (16 atoms, 360 k-points) to 44 min (32 atoms, 96 k-points) on 32 vCPUs (AMD EPYC), summing to 76 min.", "r²SCAN single point with band energies (8 atoms, 672 k-points, bands at 283 k-points, spin-polarised): 34 s on 16 vCPUs (AMD EPYC).", "Together these used 62 vCPU-hours."]}}